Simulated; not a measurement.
{"formula": "Y2CoSn6", "space_group": "Cmmm", "property": "Bader charges", "method": {"name": "r²SCAN, with Bader's analysis of the density", "program": "our DFT code", "known_error": "In our tests on over 100 crystals, our DFT code's and VASP's mean charges of an element differed by 0.01 e in the median, and by about 0.3 e at most, in perchlorates, where our DFT code's match a calculation with all the electrons."}, "notes": ["Sites are numbered by element in the order of the structure's list, and are given only where an element's atoms differ by 0.05 e or more.", "A Bader charge is not an oxidation state: in a salt it's usually smaller, and in an alloy it also counts how the atoms share the space.", "Our own script averages the atoms' charges, and gives any maximum of the density on a bond between two like atoms of a non-metal or metalloid to those atoms.", "Electrons between the atoms, as in an electride, count as an atom's unless the density has a maximum there.", "The values leave out spin–orbit coupling.", "The remaining notes are on the crystal's structure and ground state.", "r²SCAN puts the magnetic metals Cr, Fe and Co too low in energy beside many of their compounds, so one that has been made can seem unstable, most of all where that element is among its competing phases. r²SCAN puts grey tin, the reference for Sn, about 0.1 eV per atom too far below white tin, the metal (against the real difference in Mehl et al., arXiv:2010.07168). So a metal's formation energy can be about 0.1 eV too high for each Sn atom, as our fit to measured intermetallics also finds, with a wide scatter. That changes its energy above the hull only where elemental Sn is a competing phase."], "values": {"mean_charges_e": {"Y": 1.56, "Co": -0.5, "Sn": -0.44}, "charges_of_unlike_sites_e": {"Sn1": -0.16, "Sn2": -0.13, "Sn3": -1.01}, "mean_basin_volumes_Å3": {"Y": 17.3, "Co": 14.7, "Sn": 28.0}}, "structure": {"cell": {"a": 4.303, "b": 22.967, "c": 4.398}, "sites": [["Y", "4i", 0, 0.1755, 0], ["Co", "2c", 0.5, 0, 0.5], ["Sn", "4i", 0, 0.434, 0], ["Sn", "4j", 0, 0.067, 0.5], ["Sn", "4j", 0, 0.2933, 0.5]], "relaxed_in": "r²SCAN", "starting_structure": "a calculated one from the Open Quantum Materials Database"}, "ground_state": {"method": "r²SCAN", "program": "our DFT code", "energy_above_hull_meV_per_atom": 15, "magnetic_order": "none"}, "run_times": {"this_property": ["Our DFT code, r²SCAN single point with Bader charges (9 atoms, 480 k-points): 44 s on 4 vCPUs (AMD EPYC)."]}}